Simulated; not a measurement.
{"formula": "La2Rh5Zn2Bi", "space_group": "P4/mbm", "property": "electric field gradients and quadrupole couplings", "method": {"name": "r²SCAN", "program": "dft", "known_error": "In our tests on 74 crystals, 83 quadrupole couplings of various elements lay typically 10% from the measured ones, and within 25% four times in five, though small ones can be far off."}, "notes": ["The gradients are for atoms at rest. Vzz is the tensor's principal value of largest size. A coupling is the size of eQVzz/h, for the isotope's tabulated quadrupole moment Q (Stone, IAEA, INDC(NDS)-0833, 2021, and for Bi arXiv:2503.19488). A site's number counts its element's sites in the structure's order. The gradients are calculated with harder PAW data than usual, which can change the gradients at elements other than Bi by about a tenth.", "Spin–orbit coupling is left out, which can move the gradients at and beside Bi. In our tests it moved some heavy elements' by next to nothing, and Bi's in Bi₂Se₃ by over half."], "caution": "Some of these results are doubtful; see the notes after them.", "structure": {"cell": {"a": 9.86, "c": 3.744}, "sites": [["La", "4g", 0.1772, 0.6772, 0], ["Rh", "2c", 0, 0.5, 0.5], ["Rh", "8j", 0.0691, 0.2143, 0.5], ["Zn", "4g", 0.381, 0.881, 0], ["Bi", "2a", 0, 0, 0]], "relaxed_in": "r²SCAN", "starting_structure": "a calculated one from the Alexandria database"}, "values": {"sites": {"La": {"Vzz_1e21_V_per_m2": 9.5, "asymmetry": 0.86, "isotope": "139La", "quadrupole_coupling_size_MHz": 47.3, "highest_NQR_line_MHz": 9.34}, "Rh1": {"Vzz_1e21_V_per_m2": -11.8, "asymmetry": 0.34}, "Rh2": {"Vzz_1e21_V_per_m2": -6.27, "asymmetry": 0.21}, "Zn": {"Vzz_1e21_V_per_m2": -7.2, "asymmetry": 0.17, "isotope": "67Zn", "quadrupole_coupling_size_MHz": 21.2, "highest_NQR_line_MHz": 6.34}, "Bi": {"Vzz_1e21_V_per_m2": 20.5, "asymmetry": 0.0, "Vzz_axis": "along c", "isotope": "209Bi", "quadrupole_coupling_size_MHz": 209, "highest_NQR_line_MHz": 34.9}}}, "ground_state": {"method": "r²SCAN", "program": "dft", "energy_above_hull_meV_per_atom": 58, "magnetic_order": "none"}, "notes_on_the_results": {"notes": ["By Löwdin's projections, Bi's p orbital along the axis of Vzz holds 1.05 electrons, and the two across it 1.15 each on average. These counts move charge from anions to cations, so they compare only between sites with like neighbours, and to about 0.03 electron. In our tests an imbalance of under 0.2 electron followed the gradient poorly.", "At La, Rh1, Rh2 and Zn, a coarser mesh of k-points may change the gradient by up to a quarter, or by 0.04 × 10²¹ V/m² where it is small.", "Where the asymmetry is near 1, Vzz's sign and axis say little."]}, "run_times": {"this_property": ["r²SCAN single point with electric field gradients, 2 runs (20 atoms, 800 eV cutoff): 65 s (252 k-points) and 2.4 min (550 k-points) on 16 vCPUs (Intel Xeon).", "r²SCAN single point (20 atoms, 252 k-points): 28 s on 16 vCPUs (AMD EPYC).", "Together these used 63 vCPU-minutes."]}}